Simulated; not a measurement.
{"formula": "C5H9CdClN2S3", "space_group": "P-1", "property": "surface energy and band edges", "of": {"face": "(0 0 1)", "termination": "H (out of CH2), with H (out of CH) at 0.28 Å, C (out of CH) at 1.07 Å, CH (out of CH2) at 1.32 Å and 2 H at 1.46 Å beneath it as cut"}, "method": {"name": "r²SCAN+rVV10 on a slab, with HSE06 for the band edges that are marked so", "program": "dft", "known_error": "In our tests on ten faces, ionisation energies were on average 0.4 eV off in HSE06 and 0.8 in r²SCAN, and up to 1.1 and 1.7 too low (MgO), and seven faces' affinities 0.3 and 0.4 eV off on average, and up to 0.9 and 1.2; the surface energy is untested."}, "notes": ["Layers, chains or molecules can stay where the learned potential left them, with forces under the limit, so the outer atoms' moves are unsure.", "The cut isn't flat, but goes round some atoms.", "The cut breaks only long contacts, 2.9 H–Cl (2.56 Å) per nm², for the two new faces together.", "The slab is bare and stoichiometric. A learned potential (PET-OMat) chose its cut and starting positions, from which r²SCAN+rVV10 relaxed it, with its middle held. A reconstruction may have been missed.", "The remaining notes are on the crystal's structure and ground state.", "The gap in r²SCAN+rVV10 is typically 20 to 30% too narrow, by our tests."], "values": {"surface_energy_J_per_m2": 0.15, "ionisation_energy_eV": 5.12, "electron_affinity_eV": 0.95, "ionisation_energy_hse06_eV": 5.53, "electron_affinity_hse06_eV": 0.62, "gap_at_face_eV": 4.16, "tensile_surface_stress_averaged_over_directions_N_per_m": 0.0, "outer_atoms_move_out_from_slab_middle_A": {"H": -0.15}}, "structure": {"cell": {"a": 7.897, "b": 8.653, "c": 8.982, "alpha": 107.05, "beta": 106.66, "gamma": 95.46}, "sites": [["N", "2i", 0.0865, 0.4947, 0.3494], ["N", "2i", 0.301, 0.8607, 0.3948], ["H", "2i", 0.0351, 0.7001, 0.0993], ["H", "2i", 0.0066, 0.2213, 0.5969], ["H", "2i", 0.0672, 0.1268, 0.9191], ["H", "2i", 0.1215, 0.062, 0.6414], ["H", "2i", 0.1521, 0.3244, 0.0806], ["H", "2i", 0.2237, 0.2134, 0.5746], ["H", "2i", 0.3792, 0.1011, 0.9008], ["H", "2i", 0.5017, 0.2989, 0.0459], ["H", "2i", 0.5108, 0.2378, 0.8404], ["Cd", "2i", 0.3543, 0.6693, 0.522], ["C", "2i", 0.0253, 0.6223, 0.6885], ["C", "2i", 0.0902, 0.2602, 0.9484], ["C", "2i", 0.1366, 0.1891, 0.6431], ["C", "2i", 0.3179, 0.9674, 0.3412], ["C", "2i", 0.4278, 0.2289, 0.9169], ["S", "2i", 0.1835, 0.7846, 0.7473], ["S", "2i", 0.2406, 0.323, 0.8517], ["S", "2i", 0.3327, 0.1139, 0.263], ["Cl", "2i", 0.4953, 0.4811, 0.6899]], "relaxed_in": "r²SCAN+rVV10", "starting_structure": "a measured one from the Crystallography Open Database", "slab": {"atoms": 126, "thickness_A": 24.3, "surface_cell": {"a": 7.9, "b": 8.65, "gamma": 95.5}}}, "ground_state": {"method": "r²SCAN+rVV10", "program": "dft", "energy_above_hull_meV_per_atom": 226, "magnetic_order": "none"}, "notes_on_the_results": {"notes": ["The remaining notes are on the crystal's structure and ground state.", "Its volume ends 6% smaller than in the measured structure from which it began. The calculation leaves out thermal and zero-point expansion."]}, "run_times": {"this_property": ["The learned potential PET-OMat, first guess at the structure, which DFT may not use (42 atoms): 14 s on 4 vCPUs (AMD EPYC).", "The learned potential PET-OMat, screening and relaxations of candidate slabs, 3 runs (at most 128 atoms): from 2.7 min (1 face) to 19 min (13 faces) on 16 vCPUs, summing to 25 min.", "r²SCAN+rVV10 relaxation in a fixed cell, 7 runs (cell with vacuum): from 47 s (84 atoms, 6 k-points, 7 steps) to 3.4 min (126 atoms, 6 k-points, 14 steps) on 16 vCPUs (Intel Xeon), summing to 12 min.", "r²SCAN+rVV10 single point, 13 runs: from 8 s (42 atoms, 20 k-points) to 73 s (210 atoms, 4 k-points, cell with vacuum) on 16 vCPUs (Intel Xeon), summing to 5.9 min.", "r²SCAN+rVV10 single point with band energies, 4 runs: from 8 s (42 atoms, 18 k-points, bands at 1 k-point) to 2.2 min (210 atoms, 4 k-points, bands at 14 k-points, cell with vacuum) on 16 vCPUs (Intel Xeon), summing to 5.5 min.", "HSE06 single point (42 atoms, 18 k-points): 22 s on 32 vCPUs (Intel Xeon).", "HSE06 single point, 3 runs (4 k-points, cell with vacuum): from 77 s (84 atoms) to 3.3 min (126 atoms) on 16 vCPUs (Intel Xeon), summing to 6.5 min.", "Together these used 15 vCPU-hours.", "These runs were for 4 cuts of its faces together."]}}